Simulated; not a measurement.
{"formula": "CuRh2S4", "space_group": "Fd-3m", "property": "Raman spectrum", "method": {"name": "harmonic modes at Γ, from force constants by perturbation theory in r²SCAN", "program": "The DFT code, with our own scripts for the modes and their symmetries", "known_error": "In our tests on 8 metals, half of 23 measured Raman lines were met within 2.1%, but three were 13 to 15% off."}, "notes": ["Only a few kinds of bond are examined in naming a mode's motion, so it may also stretch others.", "The lines' areas aren't calculated.", "The k-points can move a metal's low modes far: in our tests a denser mesh raised one by half in one metal, and made a large imaginary one real in another."], "caution": "Some of these results are doubtful; see the notes after them.", "values": {"lines_allowed_by_symmetry": 5, "strongest_line_cm-1": null, "strongest_line_percent_of_area": null, "strongest_line_efficiency_1e-9_per_cm_per_sr": null, "total_efficiency_1e-9_per_cm_per_sr": null, "lines": [{"frequency_cm-1": 129, "symmetry": "T2g", "kinetic_energy_and_motion": "Cu 92%"}, {"frequency_cm-1": 272, "symmetry": "Eg", "kinetic_energy_and_motion": "S 100%; stretches Rh–S"}, {"frequency_cm-1": 312, "symmetry": "T2g", "kinetic_energy_and_motion": "S 93%"}, {"frequency_cm-1": 363, "symmetry": "T2g", "kinetic_energy_and_motion": "S 99%; stretches Rh–S"}, {"frequency_cm-1": 392, "symmetry": "A1g", "kinetic_energy_and_motion": "S 100%; stretches Cu–S and Rh–S"}], "optical_modes_by_where_symmetry_allows_them": {"Raman": "A1g + Eg + 3T2g", "infrared": "4T1u", "neither Raman nor infrared": "2A2u + 2Eu + T1g + 2T2u"}}, "structure": {"origin_choice": 2, "cell": {"a": 9.804}, "sites": [["Cu", "8a", 0.125, 0.125, 0.125], ["Rh", "16d", 0.5, 0.5, 0.5], ["S", "32e", 0.2588, 0.2588, 0.2588]], "relaxed_in": "r²SCAN", "starting_structure": "a measured one from the Crystallography Open Database"}, "ground_state": {"method": "r²SCAN", "program": "dft", "energy_above_hull_meV_per_atom": 0, "magnetic_order": "none"}, "notes_on_the_results": {"notes": ["In r²SCAN the crystal has no gap, so any laser would be in resonance.", "A separate calculation of its harmonic spectrum, by frozen waves, found no imaginary mode at its own wavevectors."]}, "run_times": {"this_property": ["r²SCAN DFPT Γ-point phonons with their ground state (14 atoms, 7×7×7 k-mesh): 8.2 min on 16 vCPUs (AMD EPYC)."]}}